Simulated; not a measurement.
{"formula": "CaRh2In", "space_group": "P4/mmm", "property": "electric field gradients and quadrupole couplings", "method": {"name": "r²SCAN", "program": "dft", "known_error": "In our tests on 74 crystals, 83 quadrupole couplings of various elements lay typically 10% from the measured ones, and within 25% four times in five, though small ones can be far off."}, "notes": ["The gradients are for atoms at rest. Vzz is the tensor's principal value of largest size. A coupling is the size of eQVzz/h, for the isotope's tabulated quadrupole moment Q (Stone, IAEA, INDC(NDS)-0833, 2021).", "Spin–orbit coupling is left out, which can move the gradients at and beside In. In our tests it moved some heavy elements' by next to nothing, and Bi's in Bi₂Se₃ by over half."], "caution": "Some of these results are doubtful; see the notes after them.", "structure": {"cell": {"a": 4.598, "c": 3.313}, "sites": [["Ca", "1a", 0, 0, 0], ["Rh", "2e", 0, 0.5, 0.5], ["In", "1c", 0.5, 0.5, 0]], "relaxed_in": "r²SCAN", "starting_structure": "a calculated one from the Alexandria database"}, "values": {"sites": {"Ca": {"Vzz_1e21_V_per_m2": 1.6, "asymmetry": 0.0, "isotope": "43Ca", "quadrupole_coupling_size_MHz": 1.58, "highest_NQR_line_MHz": 0.339}, "Rh": {"Vzz_1e21_V_per_m2": -2.71, "asymmetry": 0.88}, "In": {"Vzz_1e21_V_per_m2": 5.54, "asymmetry": 0.0, "Vzz_axis": "along c", "isotope": "115In", "quadrupole_coupling_size_MHz": 103, "highest_NQR_line_MHz": 17.2}}}, "ground_state": {"method": "r²SCAN", "program": "dft", "energy_above_hull_meV_per_atom": 53, "magnetic_order": "none"}, "notes_on_the_results": {"notes": ["By Löwdin's projections, In's p orbital along the axis of Vzz holds 0.66 electrons, and the two across it 0.76 each on average. These counts move charge from anions to cations, so they compare only between sites with like neighbours, and to about 0.03 electron. In our tests an imbalance of under 0.2 electron followed the gradient poorly.", "At Ca and Rh, a coarser mesh of k-points may change the gradient by up to a quarter, or by 0.04 × 10²¹ V/m² where it is small.", "Where the asymmetry is near 1, Vzz's sign and axis say little."]}, "run_times": {"this_property": ["r²SCAN single point with electric field gradients (4 atoms, 13,872 k-points): 14 s on 16 vCPUs (AMD EPYC).", "r²SCAN single point with electric field gradients (4 atoms, 5,508 k-points): 20 s on 4 vCPUs (AMD EPYC).", "r²SCAN single point (4 atoms, 2,800 k-points): 18 s on 4 vCPUs (AMD EPYC).", "Together these used 6.3 vCPU-minutes."]}}